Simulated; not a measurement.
{"formula": "Sr2Pd6SiP", "space_group": "R-3m", "property": "relaxed structure and formation energy", "method": {"name": "r²SCAN", "program": "dft", "known_error": "On alloys and other crystals with few anions or none in our tests, it missed measured formation enthalpies by 0.05 eV per atom and volumes by 1.5% on average. Its competing phases and elements may have used any of our builds. Put on one zero, their energies agreed within 0.13 meV per atom in nine of ten, but about one magnetic run in fifty ended in another state."}, "notes": ["A learned potential took the relaxation's first steps, and DFT finished it. No distortion of lower symmetry was looked for, except any that an order of spins or orbitals brings, so the crystal may be unstable against one.", "The hull is built from a list of measured and predicted phases of these elements, in the same method. Most of those were relaxed by a learned potential and then loosely by DFT, which in a few left the potential's cell as it was.", "In our tests the cohesive energies of 22 transition metals missed by 0.4 eV per atom on average, and a compound carries its elements' errors in proportion.", "The states at the Fermi level are averaged over about 0.1 eV.", "Our list of phases has no other structure of this formula, so none was compared."], "values": {"formation_energy_eV_per_atom": -0.787, "energy_above_hull_meV_per_atom": 31, "cohesive_energy_eV_per_atom": 4.41, "band_gap_eV": 0.0, "states_at_fermi_level_per_eV_per_atom": 0.43, "unenhanced_sommerfeld_coefficient_mJ_per_K2_per_mol_of_atoms": 1.0, "density_g_per_cm3": 7.34, "volume_Å3_per_atom": 19.74, "magnetic_order": "none", "dimensions_of_bonding": 3, "is_polar": false, "nearest_neighbours_Å": {"Pd–P": 2.34, "Pd–Si": 2.4, "Sr–Pd": 3.23}, "neighbours": {"Sr": "12 Pd (3 at 3.23 and 9 at 3.39 Å) and 1 P at 3.54 Å [3 more P at 4.19 Å]", "Pd": "1 P at 2.34 Å, 1 Si at 2.40 Å (P–Pd–Si 155°), 4 Pd (2 at 2.75 and 2 at 2.83 Å) and 4 Sr (1 at 3.23 and 3 at 3.39 Å)", "Si": "6 Pd at 2.40 Å", "P": "6 Pd at 2.34 Å and 2 Sr at 3.54 Å [distorted PPd₆Sr₂ cube]"}, "shortest_distances_of_other_pairs_Å": {"Sr–Si": 3.83}, "lowest_mixture_of_other_formulas": [{"formula": "SrPd3P", "space_group": "I4_1md", "share_of_atoms": 0.5, "formation_energy_eV_per_atom": -0.86, "structure_is_from": "OQMD"}, {"formula": "SrPd3Si", "space_group": "P4mm", "share_of_atoms": 0.5, "formation_energy_eV_per_atom": -0.775, "structure_is_by_analogy": true}], "energy_above_that_mixture_meV_per_atom": 31}, "structure": {"cell": {"a": 6.478, "c": 16.295}, "sites": [["Sr", "6c", 0, 0, 0.2826], ["Pd", "18h", 0.1418, 0.8582, 0.11], ["Si", "3a", 0, 0, 0], ["P", "3b", 0, 0, 0.5]], "relaxed_in": "r²SCAN", "before_relaxation": {"source": "a calculated one from the Alexandria database", "space_group": "R-3m", "cell": {"a": 6.524, "c": 16.432}, "sites": [["Sr", "6c", 0, 0, 0.2817], ["Pd", "18h", 0.1424, 0.8576, 0.1094], ["Si", "3a", 0, 0, 0], ["P", "3b", 0, 0, 0.5]]}}, "notes_on_the_results": {"notes": ["The formation energy is relative to fcc Sr (ferromagnetic in r²SCAN, unlike the real metal; the moments lower that metal by about 8 meV per Sr atom), fcc Pd (ferromagnetic in r²SCAN, unlike the real metal; the moments lower that metal by about 10 meV per Pd atom), diamond Si and black P (measured enthalpies usually start from red P or else from white P, which lies higher).", "No lower state came from starting with parallel spins."]}, "run_times": {"relaxation_and_ground_state": ["The learned potential PET-MAD, first guess at the structure, which DFT may not use (10 atoms): 22 s on 4 vCPUs (Intel Xeon).", "r²SCAN single point, 5 runs (10 atoms): from 10 s (196 k-points, light settings) to 16 s (448 k-points) on 4 vCPUs (AMD EPYC), summing to 66 s.", "r²SCAN relaxation (10 atoms, 6×6×6 k-mesh, 8 steps): 12 s on 16 vCPUs (AMD EPYC).", "r²SCAN single point with band energies (10 atoms, 6×6×6 k-mesh, bands at 116 k-points): 9 s on 16 vCPUs (AMD EPYC).", "Together these used 11 vCPU-minutes."]}}